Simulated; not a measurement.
{"formula": "SrCa3Au", "space_group": "Cm", "property": "Mössbauer parameters", "of": {"nucleus": "197Au"}, "method": {"name": "r²SCAN", "program": "dft", "known_error": "Those of linear gold(I) were 11 to 38% too small, and those of square-planar gold(III) up to 1.9 mm/s off, most of all where the measured one is near zero. These runs use the DFT code's usual PAW data, as the ground state did."}, "notes": ["The hyperfine field rests on the calculated magnetic order, leaves out its orbital and dipolar parts, which can be as large, and isn't given as a value. It has hardly been tested at this nucleus, and may be several times off.", "Spin–orbit coupling is left out, which can move the gradients at and beside Au. In our tests it moved some heavy elements' by next to nothing, and Bi's in Bi₂Se₃ by over half.", "The gradients are those of the magnetic state, whose order, uneven filling of the orbitals or slight distortion can give a site a gradient or an asymmetry that the structure's symmetry forbids.", "Where the asymmetry is near 1, the signs and Vzz's axis say little.", "The line was fitted to shifts from −1.47 to +2.45 mm/s, so one outside that range may be further off."], "caution": "The crystal's structure or ground state is in some doubt; see the notes after the results.", "structure": {"cell": {"a": 13.632, "b": 4.18, "c": 14.139, "beta": 112.7}, "sites": [["Sr", "2a", 0, 0, 0], ["Sr", "2a", 0.124, 0, 0.2881], ["Ca", "2a", 0.1318, 0, 0.6224], ["Ca", "2a", 0.2457, 0, 0.8949], ["Ca", "2a", 0.4427, 0, 0.3823], ["Ca", "2a", 0.4644, 0, 0.7561], ["Ca", "2a", 0.7874, 0, 0.1413], ["Ca", "2a", 0.808, 0, 0.5335], ["Au", "2a", 0.4455, 0, 0.1485], ["Au", "2a", 0.7989, 0, 0.7568]], "relaxed_in": "r²SCAN", "starting_structure": "a calculated one from the Alexandria database"}, "values": {"sites": {"Au1": {"isomer_shift_mm_per_s": null, "quadrupole_splitting_mm_per_s": -1.47, "Vzz_1e21_V_per_m2": -12.1, "asymmetry": 0.97, "Vzz_axis": "at 87° to its shortest bond (to Ca)", "contact_hyperfine_field_T": null}, "Au2": {"isomer_shift_mm_per_s": null, "quadrupole_splitting_mm_per_s": 0.59, "Vzz_1e21_V_per_m2": 5.53, "asymmetry": 0.18, "Vzz_axis": "along b", "contact_hyperfine_field_T": null}}}, "ground_state": {"method": "r²SCAN", "program": "dft", "energy_above_hull_meV_per_atom": 33, "magnetic_order": "ferromagnetic", "kind_of_order_is_decided_in_this_method": false}, "notes_on_the_results": {"notes": ["The parameters are for atoms at rest. Velocities are for the γ ray of 77.3 keV. The splitting has the sign of eQVzz, for the ground level's tabulated quadrupole moment Q of +547 mb (Stone, IAEA, INDC(NDS)-0833, 2021). A site's number counts its element's sites in the structure's order.", "At Au1 the isomer shift comes out as +7.18 mm/s.", "At Au1 the calculation gives a contact hyperfine field of −19.4 T, counted as positive along the crystal's net spin moment.", "At Au2 the isomer shift comes out as +6.83 mm/s.", "At Au2 the calculation gives a contact hyperfine field of +23.6 T, counted as positive along the crystal's net spin moment.", "The isomer shift is against a source in Pt, from the density at the nucleus by a straight line that is fitted to the measured shifts of 12 sites. It misses those by nearly a fifth of their range, so the shift isn't given as a value.", "The remaining notes are on the crystal's structure and ground state.", "DFT often gives a metal weak moments that the real one lacks, so this one's may not be real."]}, "run_times": {"this_property": ["r²SCAN single point with electric field gradients (10 atoms, 1,152 k-points, spin-polarised): 11 min on 16 vCPUs (Intel Xeon).", "r²SCAN single point with electric field gradients on a coarser k-mesh as a check (10 atoms, 480 k-points, spin-polarised): 7.2 min on 16 vCPUs (Intel Xeon).", "Together these used 4.9 vCPU-hours."]}}